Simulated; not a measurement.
{"formula": "BaSr2VF8", "space_group": "P2/m", "property": "magnetic ordering temperature, exchange couplings and magnons", "method": {"name": "r²SCAN+U (U = 1 eV on V) fit to collinear orders' energies, with a classical Monte Carlo", "program": "The DFT code and UppASD 6.0.2", "known_error": "On oxides and fluorides with a U it was mostly too low, and came within a quarter of the measured ordering temperature for 7 of 9 in our first test but only 1 of 11 in a second, where it gave 0.1 to 2 times the measured one, and it was far too high for a ferromagnetic iodide."}, "notes": ["The couplings are from the energies of collinear orders, with the relaxed crystal held. 14 runs were made, in cells of up to 24 atoms. The k-meshes have 24 to 36 points.", "The magnons are from linear spin-wave theory without anisotropy.", "The Curie–Weiss temperature is much rougher than an ordering temperature, and can have the wrong sign where couplings compete.", "A coupling's neighbours are the number of such pairs that an atom of its first site has, on average.", "With the same couplings, quantum spins S would have mean-field and Curie–Weiss temperatures (S + 1)/S times as large as these classical ones.", "With a U the couplings and magnons may still be too strong. Classical spins order too low, which can hide that in the temperature.", "The remaining notes are on the crystal's structure and ground state.", "In our tests on five chlorides and bromides, the gap in r²SCAN with a U was up to 1.5 eV too narrow. We have tested no fluoride, whose gap may be several eV too narrow.", "r²SCAN+U can choose the wrong magnetic order, or give one to a crystal that really has none."], "caution": "Some of these results are doubtful; see the notes after them.", "structure": {"cell": {"a": 4.273, "b": 7.928, "c": 5.658, "beta": 95.15}, "sites": [["Ba", "1a", 0, 0, 0], ["Sr", "2l", 0.5, 0.2683, 0.5], ["V", "1b", 0, 0.5, 0], ["F", "2m", 0.4807, 0, 0.7329], ["F", "2n", 0.4207, 0.5, 0.2256], ["F", "4o", 0.0424, 0.286, 0.7572]], "relaxed_in": "r²SCAN+U (U = 1 eV on V)", "starting_structure": "a calculated one from the Alexandria database"}, "values": {"neel_temperature_K": 0.5, "mean_field_temperature_K": 2.6, "curie_weiss_temperature_K": -2.6, "model_keeps_the_order": true, "magnon_bandwidth_meV": 0.45, "fastest_magnon_speed_km_per_s": 0.29, "slowest_magnon_speed_km_per_s": 0.04, "mean_spins_with_what_they_induce_μB": {"V": 3.0}, "chief_couplings": [{"pair": "V–V", "distance_Å": 4.27, "neighbours": 2, "spins": "opposed", "J_meV": -0.33}, {"pair": "V–V", "distance_Å": 5.66, "neighbours": 2, "spins": "opposed", "J_meV": -0.01}, {"pair": "V–V", "distance_Å": 6.78, "neighbours": 2, "spins": "parallel", "J_meV": 0.0}, {"pair": "V–V", "distance_Å": 7.93, "neighbours": 2, "spins": "parallel", "J_meV": 0.0}]}, "ground_state": {"method": "r²SCAN+U", "program": "dft", "energy_above_hull_meV_per_atom": 83, "magnetic_order": "antiferromagnetic"}, "notes_on_the_results": {"notes": ["They are fitted to E = −Σ J e·e over pairs of unit vectors, so a positive J favours parallel spins. There are 4 couplings, out to 7.9 Å, which take in those of longer bonds. The fit has no separate term for one bond within that reach, at 7.39 Å, so its coupling is either missing or taken in by others. The fit misses the energies by 0.00 meV per spin, where those energies span 0.68 meV per spin.", "All of one atom's couplings add up to: V +0.68 meV. In such a sum each counts as positive where it favours this order. In the model, parallel spins lie 0.68 meV per spin above this order, with the structure held.", "In the model this order is stable against every small turn, so no spiral, canting or other order lies lower.", "In one direction its order has next to no stiffness, since its layers or chains are hardly coupled or since couplings cancel, and a lone layer or chain of such spins never quite orders. So the Monte Carlo's figure is only an estimate: the temperature at which the order spreads across the finite sample that was simulated, or across one of its layers. Whether and where the real crystal orders would depend on its anisotropy and on quantum fluctuations, which are left out."]}, "run_times": {"this_property": ["r²SCAN+U single point, 10 runs (24 atoms, 24 k-points, spin-polarised): 17 to 28 s each on 4 vCPUs (AMD EPYC), summing to 3.8 min.", "r²SCAN+U single point, 4 runs (24 atoms, spin-polarised): from 6 s (36 k-points) to 13 s (30 k-points) on 16 vCPUs (AMD EPYC), summing to 39 s.", "UppASD, classical Heisenberg Monte Carlo temperature scan with the model's ground state and spin waves (2 spins and 8 couplings per cell, supercells of some thousands of spins): 15 s on 16 vCPUs (Intel Xeon).", "Together these used 29 vCPU-minutes."]}}